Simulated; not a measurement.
{"formula": "Cs2AgLaBr6", "space_group": "Fm-3m", "property": "relaxed structure and formation energy", "method": {"name": "r²SCAN+rVV10", "program": "dft"}, "notes": ["A learned potential took the relaxation's first steps, and DFT finished it. No distortion of lower symmetry was looked for, except any that an order of spins or orbitals brings, so the crystal may be unstable against one.", "The hull is built from a list of measured and predicted phases of these elements, in the same method. Most of those were relaxed by a learned potential and then loosely by DFT, which in a few left the potential's cell as it was.", "In our tests the cohesive energies of 22 transition metals missed by 0.4 eV per atom on average, and a compound carries its elements' errors in proportion.", "The formation energy is relative to bcc Cs, fcc Ag, double hcp La and solid Br₂.", "Our list of phases has no other structure of this formula, so none was compared.", "r²SCAN+rVV10 puts Cu's and Ag's filled d levels too high, so such a compound's gap is typically 1 to 2 eV too narrow, and can close."], "values": {"formation_energy_eV_per_atom": -1.832, "energy_above_hull_meV_per_atom": 31, "cohesive_energy_eV_per_atom": 3.62, "band_gap_eV": 3.74, "gap_is_direct": false, "least_direct_gap_eV": 3.75, "density_g_per_cm3": 4.44, "volume_Å3_per_atom": 37.1, "magnetic_order": "none", "dimensions_of_bonding": 3, "is_polar": false, "nearest_neighbours_Å": {"Ag–Br": 2.8, "La–Br": 2.9, "Cs–Br": 4.03}, "neighbours": {"Cs": "12 Br at 4.03 Å [CsBr₁₂ cuboctahedron]", "Ag": "6 Br at 2.80 Å [AgBr₆ octahedron]", "La": "6 Br at 2.90 Å [LaBr₆ octahedron]", "Br": "1 Ag at 2.80 Å, 1 La at 2.90 Å and 4 Cs at 4.03 Å"}, "lowest_mixture_of_other_formulas": [{"formula": "Cs2LaBr5", "space_group": "Pnma", "share_of_atoms": 0.8, "formation_energy_eV_per_atom": -2.219, "structure_is_from": "the Materials Project"}, {"formula": "AgBr", "space_group": "Fm-3m", "share_of_atoms": 0.2, "formation_energy_eV_per_atom": -0.436, "structure_is_from": "the Materials Project"}], "energy_above_that_mixture_meV_per_atom": 31}, "structure": {"cell": {"a": 11.406}, "sites": [["Cs", "8c", 0.25, 0.25, 0.25], ["Ag", "4a", 0, 0, 0], ["La", "4b", 0.5, 0.5, 0.5], ["Br", "24e", 0.2457, 0, 0]], "relaxed_in": "r²SCAN+rVV10", "before_relaxation": {"source": "a calculated one from the Alexandria database", "space_group": "Fm-3m", "cell": {"a": 11.627}, "sites": [["Cs", "8c", 0.25, 0.25, 0.25], ["Ag", "4a", 0, 0, 0], ["La", "4b", 0.5, 0.5, 0.5], ["Br", "24e", 0.2482, 0, 0]]}}, "notes_on_the_results": {"notes": ["Through its 6 Br, Ag shares corners with 6 La. Through its 6 Br, La shares corners with 6 Ag. That count leaves out Cs.", "The relaxed crystal is itself among the listed phases, one built by analogy with a form of Cs₂AgCeBr₆.", "No moments survive from a start with parallel spins.", "The band gap is indirect, from L to Γ. The least direct gap lies at L."], "on_the_method": {"known_error": "On compounds with a large volume per atom in our tests, it missed measured formation enthalpies by 0.06 eV per atom and volumes by 1.7% on average. Its competing phases and elements may have used any of our builds. Put on one zero, their energies agreed within 0.13 meV per atom in nine of ten, but about one magnetic run in fifty ended in another state."}}, "run_times": {"relaxation_and_ground_state": ["The learned potential PET-MAD, first guess at the structure, which DFT may not use (10 atoms): 8 s on 4 vCPUs (AMD EPYC).", "r²SCAN+rVV10 single point (10 atoms, 3×3×3 k-mesh, spin-polarised): 21 s on 4 vCPUs (Intel Xeon).", "r²SCAN+rVV10 relaxation (10 atoms, 3×3×3 k-mesh, 6 steps): 26 s on 4 vCPUs (Intel Xeon).", "r²SCAN+rVV10 relaxation (10 atoms, 5×5×5 k-mesh, 2 steps): 6 s on 16 vCPUs (Intel Xeon).", "r²SCAN+rVV10 single point with band energies, 3 runs (10 atoms, 3×3×3 k-mesh): from 11 s (bands at 13 k-points) to 20 s (bands at 22 k-points) on 4 vCPUs (Intel Xeon), summing to 48 s.", "Together these used 8.5 vCPU-minutes."]}}